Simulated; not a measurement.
{"fragment": "Ru(chd)(CO)3", "formula": "RuC9H8O3", "covered_by": "chd*, 2 in the cell, or 1.3 a nm²", "abbreviations": {"chd": "1,3-cyclohexadiene, C6H8"}, "face": "Ru(0001)", "about": "Part of a network of reactions for the thermal atomic layer deposition of Ru on itself. The slab was cut from the crystal at rev-vdW-DF2's lattice (a = 2.711, c = 4.276 Å), and is 6.4 Å thick, with its lowest 50% of atoms held. In rev-vdW-DF2's tests of this slab with Cl, CO and an adatom, a finer k-mesh than the energies' moved an energy of adsorption by up to 0.01 eV (0.5%), a wider cell (where the site was the same) by 0.01 eV (0.6%), and more held layers by 0.07 eV (3.3%), where the percentages are of those energies' mean size.", "method": "Plane-wave PAW DFT in our DFT code. rev-vdW-DF2 made the structures and vibrations, from starts that learned potentials proposed, and r²SCAN+rVV10, optB88-vdW and RPBE are single points on those structures. optB88-vdW is close kin to rev-vdW-DF2, so their agreement shows little. RPBE has no dispersion, so it binds large fragments too weakly, to the slab and to each other. A star marks what is adsorbed. Energies are electronic, with no zero-point energy unless they say so. PET-MAD ran with D3 dispersion. The slab is Ru100, with its lowest 50 atoms held, in a cell of 1.59 nm² by 25 Å, with a dipole correction. Its k-mesh is 2×2 shifted for structures and 3×3 shifted for energies, which are extrapolated from a Gaussian smearing of 0.2 eV. Each energy had a search for lower electronic states. rev-vdW-DF2's also tested for a magnet, and the other methods have spin only where it found one. In a bond or a structure the slab's atoms are marked (s) and the layer's (l), and z is from the slab's highest atom under the layer alone. Atoms count as bonded within 1.22 times the sum of their covalent radii plus 0.1 Å, and hollows of different stacking aren't told apart. Wavenumbers are with the slab held still, so by the reduced mass the stretch of a bond to one of its atoms is too low, by up to about half where that atom is much the lighter. The layer is held still too, so the stretch of a heavy atom's bond to one of its light atoms can be several times too low. The layer's copies are spectators, and whatever the equation names is added to them. Every structure has that same count, which stay whole on the slab but are arranged anew, and its energy is taken against the layer alone, as its own search arranged it, which needn't be the lowest way. What is added can squeeze the spectators into the rest of a small cell, which can cost more than on a wide face at this coverage. Only a metal atom that is added, bare or in a complex, may bond to spectators, and not if one of its ligands is their like. Any other bond to one counts as another species, and so as another step. Whether such a layer would form, or last at a process's temperature, isn't tested here.", "the_layer_alone_in_rev-vdW-DF2": {"copies_by_their_bonds": {"C to 1 Ru (×3); C to 2 Ru; H to 1 Ru": 2}}, "known_errors": ["Against 9 binding energies of H, O and small molecules on Ru, Rh and Ir, derived from measurements, the mean absolute error was 0.33 eV (29% of the mean size) in rev-vdW-DF2, 0.49 (43%) in r²SCAN+rVV10, 0.33 (29%) in optB88-vdW and 0.29 (25%) in RPBE. In rev-vdW-DF2, all of them were too strong. RPBE's error is mostly that of NH₃ and two alkanes, which it binds too weakly or not at all. In rev-vdW-DF2, 7 differences between them of over 0.2 eV (0.61 on average) were 25% off, and 100% had the right sign. So rev-vdW-DF2 missed our pass mark (0.2 eV and 25%, with differences under 50% off and 85% right in sign). Trends between faces are barely tested. No measured case had a halogen, a precursor or a large ligand, or was on Mo or a compound.", "In all 26 whole reactions that were checked against tabulated enthalpies (of metal halides, carbonyls and RuO₄), all four methods put the way from the gaseous precursor to the film too far uphill, by a mean 1.6 to 1.9 eV a molecule (47% to 57% of the mean size). Their spread doesn't show this error, and how it's shared among the steps is unknown.", "That check is of clean faces. Among spectators only two values were checked, water's binding among O on Ru and CO's barrier to burning among O on Rh (with 0.44 of a layer, against the measured 0.5), and the mean absolute error was 0.18 eV (20% of the mean size) in rev-vdW-DF2, 0.33 (37%) in r²SCAN+rVV10, 0.18 (21%) in optB88-vdW and 0.27 (30%) in RPBE. These are too few for a pass.", "A lower arrangement may exist. A fragment that is no step's reactant has seldom had such a start.", "Of 161 random states and tops on covered faces, a search twice as long from another seed found one lower by over 0.1 eV for 29 (18%), by 1.12 eV at most, and only a higher one for 25. It found one for 1 of the 2 that had none.", "In 14 random cases with no spin in the narrower cells, VASP's r²SCAN+rVV10 gave the saddles' heights over their two ends within 0.008 eV of this program's on average (1.0% of their mean size), and 0.04 eV at worst."], "search": "The learned potential PET-MAD relaxed 56 starts, and then 48 changes to the lowest. The starts brought the free molecule down onto the layer or into a hole in it, or took its poses from the clean face, so a lower form may lie behind a barrier. Another learned potential relaxed the lowest again. DFT relaxed 4 of the proposed structures.", "reaction": "Ru(chd)(CO)3(g) → Ru(chd)(CO)3*", "its_energy_eV": {"covered": {"rev-vdW-DF2": -3.69, "r²SCAN+rVV10": -4.35, "optB88-vdW": -3.45, "RPBE": -0.84, "range": "3.51 eV, 114% of their mean size (0.90 eV without RPBE)", "signs": "agree"}, "clean": {"rev-vdW-DF2": -3.74, "r²SCAN+rVV10": -4.39, "optB88-vdW": -3.45, "RPBE": -1.2}}, "rise_from_the_clean_face_eV": {"rev-vdW-DF2": 0.05, "r²SCAN+rVV10": 0.04, "optB88-vdW": 0.0, "RPBE": 0.35, "range": "0.35 eV, 318% of their mean size (0.05 eV without RPBE)", "signs": "too near zero to tell"}, "entrance": "PET-MAD pressed the molecule through the layer onto the slab and lifted it off in several ways, and DFT relaxed only the highest point of the lowest one or two, with the height of its centre held and springs that keep its bonds from stretching far, which can raise it. A point whose layer then moved by over 0.8 Å is passed over, so the easiest way in may be lower. It lay 5.8 Å from the slab, and at -0.16 eV against the free molecule in rev-vdW-DF2. So no clear barrier over the gas was seen, but the potential may hide one further in. The layer moved by up to 0.4 Å in that relaxation, so a point further in may lie higher.", "in_rev-vdW-DF2": {"bonded": "Ru to 3 Ru; C to 3 Ru (×3); O to 1 Ru (×3)", "bonded_on_the_clean_face": "Ru to 3 Ru; C to 3 Ru (×3); O to 1 Ru (×3)", "bonds_to_the_slab_Å": {"Ru1–Ru(s)": [2.77, 2.78, 2.78], "C16–Ru(s)": [2.16, 2.18, 2.41], "O17–Ru(s)": [2.15], "C18–Ru(s)": [2.12, 2.17, 2.28], "O19–Ru(s)": [2.15], "C20–Ru(s)": [2.13, 2.21, 2.23], "O21–Ru(s)": [2.15]}, "own_bonds_Å": {"Ru1–C2": 2.18, "Ru1–C4": 2.19, "C2–C4": 1.43, "Ru1–C6": 2.25, "C4–C6": 1.43, "C6–C8": 1.51, "C8–C11": 1.54, "Ru1–C14": 2.25, "C2–C14": 1.43, "C11–C14": 1.51, "Ru1–C16": 1.97, "C16–O17": 1.26, "Ru1–C18": 2.0, "C18–O19": 1.27, "Ru1–C20": 2.01, "C20–O21": 1.27}, "bader_charge_e": -1.64, "bader_charges_e": {"Ru1": 0.73, "C2": -0.1, "C4": -0.1, "C6": -0.1, "C8": 0.06, "C11": 0.06, "C14": -0.11, "C16": 0.37, "O17": -1.08, "C18": 0.31, "O19": -1.08, "C20": 0.3, "O21": -1.07}, "work_function_eV": {"the_layer_alone": 4.05, "with_it": 3.86}, "wavenumbers_cm-1": "57 73 80 93 117 127 145 151 168 183 260 305 309 319 323 338 364 372 388 399 415 425 444 518 528 537 549 618 625 780 812 831 844 874 908 918 972 999 1007 1061 1107 1127 1169 1216 1249 1301 1322 1340 1355 1388 1402 1410 1417 1441 1450 2898 2911 2968 2981 3035 3043 3084 3096", "to_the_nearest_spectators_Å": ["O17–H(l) 2.24", "O21–H(l) 2.70"], "structure_Å": "Ru1 0.00 0.00 2.32; C2 -0.15 1.01 4.25; H3 -0.57 2.01 4.25; C4 -0.97 -0.16 4.27; H5 -2.06 -0.09 4.29; C6 -0.27 -1.39 4.06; H7 -0.89 -2.27 3.84; C8 1.05 -1.66 4.73; H9 0.87 -2.02 5.76; H10 1.57 -2.47 4.21; C11 1.93 -0.39 4.75; H12 2.90 -0.59 4.27; H13 2.15 -0.08 5.79; C14 1.24 0.75 4.03; H15 1.87 1.62 3.79; C16 1.47 -1.05 1.55; O17 2.48 -1.65 2.01; C18 -1.63 -0.81 1.48; O19 -2.60 -1.43 2.00; C20 0.01 1.82 1.47; O21 0.07 2.98 1.99; Ru(s) -0.02 -1.62 0.07; Ru(s) -1.45 0.85 0.10; Ru(s) 1.38 0.83 0.05; Ru(s) 2.73 -1.59 -0.12; Ru(s) -2.78 -1.58 -0.13; Ru(s) -0.03 3.23 -0.13; H(l) 4.53 -0.82 2.36; H(l) 2.58 3.97 2.09"}, "run_times": ["a search for a fragment's layers with the learned potential PET-MAD (226 atoms): 4,389 s on 16 vCPUs (AMD EPYC).", "anneals by molecular dynamics, and relaxations with a learned potential, and not DFT (128 atoms): 90 s on one shared H100.", "relaxations with a learned potential, and not DFT, 2 runs (128 to 149 atoms): 2 s each on one shared H100.", "rev-vdW-DF2 relaxation of a slab in our DFT code, 9 runs (128 to 149 atoms): 242 to 1,492 s each on 16 vCPUs (AMD EPYC, Intel Xeon).", "rev-vdW-DF2 single point on a slab in our DFT code, with a search for lower electronic states, 4 runs (128 to 149 atoms): 69 to 1,134 s each on 16 vCPUs (AMD EPYC).", "a search for a fragment's poses with the learned potential PET-MAD (121 atoms): 662 s on 16 vCPUs (AMD EPYC).", "a search for a fragment's poses among spectators with the learned potential PET-MAD (149 atoms): 1,655 s on 16 vCPUs (AMD EPYC).", "r²SCAN+rVV10 single point on a slab in our DFT code, with a search for lower electronic states, 4 runs (128 to 149 atoms): 364 to 564 s each on 16 vCPUs (AMD EPYC).", "optB88-vdW single point on a slab in our DFT code, with a search for lower electronic states, 4 runs (128 to 149 atoms): 99 to 292 s each on 16 vCPUs (AMD EPYC, Intel Xeon).", "RPBE single point on a slab in our DFT code, with a search for lower electronic states, 4 runs (128 to 149 atoms): 80 to 164 s each on 16 vCPUs (AMD EPYC, Intel Xeon).", "rev-vdW-DF2 force constants of an adsorbate by finite differences in our DFT code, 4 runs (149 atoms): 1,379 to 2,801 s each on 16 vCPUs (AMD EPYC, Intel Xeon).", "rev-vdW-DF2 relaxation with a molecule's height held in our DFT code, with the learned potential PET-MAD choosing the steps, 2 runs (149 atoms): 388 to 1,129 s each on 16 vCPUs (AMD EPYC, Intel Xeon).", "a run of our DFT code that needed more memory, 2 runs (128 to 149 atoms): 164 to 1,057 s each on 16 vCPUs (AMD EPYC, Intel Xeon).", "rev-vdW-DF2 single point on a slab in our DFT code, with a search for lower electronic states, 2 runs (128 to 149 atoms): 519 to 1,619 s each on 32 vCPUs (AMD EPYC, Intel Xeon)."]}